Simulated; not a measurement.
{"formula": "K4Cu2SbAs", "space_group": "Amm2", "property": "lattice thermal conductivity", "of": {"temperature_K": 600}, "method": {"name": "the phonons' Boltzmann equation with three-phonon, four-phonon and isotope scattering, and wave-like tunnelling between branches, on forces from r²SCAN+rVV10", "program": "The DFT code, phono3py 4.13 and FourPhonon 1.3, with our own scripts for the force constants", "known_error": "In our tests near 300 K, some in PBEsol, crystals that were too anharmonic for this method or had imaginary modes came out at 0.3 to 4 times the measured value."}, "notes": ["Sb and As are ordered here on sites with like surroundings, over which a real sample may mix them at random. The conductivity is the ordered model's. Scattering by disorder is left out, so the disordered alloy's may be several times lower, above all where it mixes unlike masses.", "An element's sites are numbered in the order in which the structure lists them.", "Wavevectors q are in the reciprocal axes of the conventional cell.", "The values leave out spin–orbit coupling.", "The remaining notes are on the crystal's structure and ground state.", "The gap in r²SCAN+rVV10 is typically 20 to 30% too narrow, by our tests."], "caution": "Some of these results are doubtful; see the notes after them.", "structure": {"cell": {"a": 6.077, "b": 10.22, "c": 7.599}, "sites": [["K", "4d", 0, 0.1609, 0], ["K", "4e", 0.5, 0.1741, 0.3082], ["Cu", "4c", 0.2832, 0, 0.6721], ["Sb", "2a", 0, 0, 0.4326], ["As", "2b", 0.5, 0, 0.9217]], "relaxed_in": "r²SCAN+rVV10", "starting_structure": "a calculated one from the Open Quantum Materials Database"}, "values": {"conductivity_W_per_m_K": null}, "ground_state": {"method": "r²SCAN+rVV10", "program": "dft", "energy_above_hull_meV_per_atom": 12, "magnetic_order": "none"}, "notes_on_the_results": {"notes": ["The conductivity isn't settled, since in displacements as large as thermal motion's at 600 K the cubic forces are 36.6% of the harmonic ones, and we trust force constants of the lattice at rest only up to 30%. The fitted force constants give no imaginary phonon.", "Its phonons' widths are on average 9.4% of their frequencies, where we trust this perturbation theory only up to 8%. The solution itself came to 0.62 W/(m K), as a mean over directions. That and the figures below may be far off, and count as no values. In our tests, crystals that were too anharmonic mostly came out at 0.4 to 0.9 times their measured conductivities, but CuI at 4 times. The force constants were fitted to the forces in 178 randomly displaced supercells, with Born charges found by perturbation theory with r²SCAN.", "By direction, the solution came to 0.66 W/(m K) along a, 0.62 along b and 0.59 along c.", "The heat capacity is 1.39 MJ/(m³ K). In displacements as large as classical thermal motion's, the cubic forces are 37% of the harmonic ones. The strongest bonds set that figure, which says little of a loosely held atom. Over all the modes, most of which carry little heat, the phonons' widths are on average 9.4% of their frequencies. Four-phonon collisions make 15% of the scattering of those that carry the heat.", "Half of the heat is carried by phonons below 32 cm⁻¹, and nine tenths below 77, in a spectrum that reaches 285 and whose widest gap runs from 170 to 241. Half is carried by free paths of over 6.9 nm, in modes that hold 1.1% of the heat capacity. Half is carried by phonons that are faster than 2.1 km/s, and half by those that live longer than 3.0 ps. These medians follow whichever modes still carry the heat, so more scattering can raise them.", "By frequency, in steps of 20 cm⁻¹ from zero, the shares of the heat are 26, 42, 19, 4, 4 and 4%, with 2% above 120. By branch, counted from the lowest at each wavevector, the first 6 carry 27, 35, 25, 2, 1 and 1%, and the other 18 together 10%.", "These are the 8 modes with the largest shares of the heat on this mesh of 1,386 wavevectors, each with its number of equivalent wavevectors, its frequency, speed and lifetime, and their joint share: branch 2 at q = (1/11, 1/7, 1/9), ×8, 18 cm⁻¹, 2.8 km/s, 8.7 ps, 2.2%; branch 3 at q = (1/11, 1/7, 1/9), ×8, 29 cm⁻¹, 3.5 km/s, 5.6 ps, 2.2%; branch 2 at q = (1/11, 0, 0), ×2, 13 cm⁻¹, 2.6 km/s, 28 ps, 2.0%; branch 2 at q = (0, 0, 1/9), ×2, 12 cm⁻¹, 2.5 km/s, 28 ps, 1.8%; branch 3 at q = (0, 1/7, 0), ×2, 17 cm⁻¹, 3.6 km/s, 14 ps, 1.8%; branch 1 at q = (0, 1/7, 1/9), ×4, 14 cm⁻¹, 2.3 km/s, 19 ps, 1.8%; branch 3 at q = (1/11, 0, 1/9), ×4, 27 cm⁻¹, 3.7 km/s, 6.4 ps, 1.6%; branch 1 at q = (1/11, 1/7, 0), ×4, 14 cm⁻¹, 2.4 km/s, 15 ps, 1.6%. The modes nearest Γ also stand for the longer waves that the mesh misses, so their shares, and those of the lowest frequencies, depend on the mesh. The four-phonon rates are sampled at random, so the lifetime and share of a mode that is scattered mostly that way can be far off.", "It would be 14% higher without four-phonon scattering, the same with one isotope of each element, and the same by relaxation times. Tunnelling between modes gives 28% of it, or 0.18 W/(m K), which is left out of the shares of the heat above. Our own correction for the longest sound waves, which phono3py's mesh samples poorly, gives 7% of the conductivity. In grains of 100 nm, whose walls scatter every phonon, it is 0.57 W/(m K), or 92% as much. That includes 0.18 W/(m K) of tunnelling, which was calculated again with the walls' scattering added to the modes' widths. Of the heat in those grains, tunnelling aside, half is carried below 34 cm⁻¹ and nine tenths below 83, and the lowest three branches carry 85%. With tunnelling, the conductivity within such a grain is 0.60 W/(m K) along a, 0.57 along b and 0.53 along c. Tunnelling isn't calculated again for the mean values without four-phonon scattering and with one isotope of each element, but is held at 0.18 W/(m K).", "By the fitted force constants, the lowest optical mode at Γ is 61 cm⁻¹, moving the atoms mostly along b, with 37% of its kinetic energy on K (19% on K2 and 18% on K1), 37% on Sb and 19% on As; and the lowest mode of the waves that double the cell, at q = (1/2, 1/2, 1/2), is 27 cm⁻¹, with 34% of its kinetic energy on Sb, 31% on Cu, 20% on As and 15% on K (15% on K1). Under 40 cm⁻¹ the fit can be off by tens of cm⁻¹, and can hide a weak instability. A mode can be low because its atoms are heavy, so these shares needn't show which atom is held most loosely.", "At 600 K its phonons are strongly damped. Heat then also shifts their frequencies, which is left out, and can change the value by a third or more.", "A separate calculation of its harmonic spectrum, by frozen waves, found no imaginary mode at its own wavevectors."]}, "run_times": {"this_property": ["Drawing of randomly displaced supercells: 1 s on 4 vCPUs (AMD EPYC).", "r²SCAN+rVV10 single point, 154 runs: from 7 s (32 atoms, 6 k-points) to 43 s (40 atoms, 16 k-points) on 16 vCPUs, summing to 35 min.", "r²SCAN+rVV10 single point, 28 runs (24 atoms): from 13 s (2×2×2 k-mesh) to 36 s (9 k-points) on 4 vCPUs (Intel Xeon), summing to 12 min.", "r²SCAN DFPT permittivity and Born charges with their ground state (8 atoms, 105 k-points, further k-points of its own for the field's response): 44 s on 16 vCPUs (Intel Xeon).", "phono3py and FourPhonon, phonon Boltzmann transport with three-phonon scattering and randomly sampled four-phonon processes, after a fit of force constants to given forces (8 atoms, 1,386 three-phonon q-points): 4.6 min on 16 vCPUs (AMD EPYC).", "Together these used 11 vCPU-hours."]}}